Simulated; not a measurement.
{"formula": "RbBiSiTe4", "space_group": "P2_1/m", "property": "electric field gradients and quadrupole couplings", "method": {"name": "r²SCAN+rVV10", "program": "dft", "known_error": "In our tests on 74 crystals, 83 quadrupole couplings of various elements lay typically 10% from the measured ones, and within 25% four times in five, though small ones can be far off."}, "notes": ["The gradients are for atoms at rest. Vzz is the tensor's principal value of largest size. A coupling is the size of eQVzz/h, for the isotope's tabulated quadrupole moment Q (Stone, IAEA, INDC(NDS)-0833, 2021, and for Bi arXiv:2503.19488). A site's number counts its element's sites in the structure's order. The gradients are calculated with harder PAW data than usual, which can change the gradients at elements other than Bi by about a tenth.", "Spin–orbit coupling is left out, which can move the gradients at and beside Bi and Te. In our tests it moved some heavy elements' by next to nothing, and Bi's in Bi₂Se₃ by over half.", "The remaining notes are on the crystal's structure and ground state.", "The ground state's two gaps alone don't show whether spin–orbit coupling has inverted the bands.", "Without spin–orbit coupling, the gap in r²SCAN+rVV10 of a compound of Pb, Bi or Po can be far wider than the real one, as it is in PbTe and Bi₂Te₃.", "With spin–orbit coupling a gap in r²SCAN+rVV10 is usually too narrow, unless the bands are inverted, so it needn't be nearer the real one than the gap without."], "caution": "Some of these results are doubtful; see the notes after them.", "values": {"sites": {"Rb": {"Vzz_1e21_V_per_m2": 2.04, "asymmetry": 0.1, "isotope": "87Rb", "quadrupole_coupling_size_MHz": 6.6, "highest_NQR_line_MHz": 3.3}, "Bi": {"Vzz_1e21_V_per_m2": 14.8, "asymmetry": 0.59, "Vzz_axis": "along b", "isotope": "209Bi", "quadrupole_coupling_size_MHz": 151, "highest_NQR_line_MHz": 24.4}, "Si": {"Vzz_1e21_V_per_m2": 0.48, "asymmetry": 0.92}, "Te1": {"Vzz_1e21_V_per_m2": -40.5, "asymmetry": 0.64}, "Te2": {"Vzz_1e21_V_per_m2": -40.3, "asymmetry": 0.95}, "Te3": {"Vzz_1e21_V_per_m2": 30.1, "asymmetry": 0.33}}}, "structure": {"cell": {"a": 7.162, "b": 7.604, "c": 9.884, "beta": 109.46}, "sites": [["Rb", "2e", 0.2474, 0.25, 0.059], ["Bi", "2e", 0.2284, 0.25, 0.5437], ["Si", "2e", 0.7855, 0.25, 0.6756], ["Te", "2e", 0.5665, 0.25, 0.4199], ["Te", "2e", 0.5851, 0.25, 0.838], ["Te", "4f", 0.0208, 0.5063, 0.7194]], "relaxed_in": "r²SCAN+rVV10", "starting_structure": "a calculated one from the Alexandria database"}, "ground_state": {"method": "r²SCAN+rVV10", "program": "dft", "energy_above_hull_meV_per_atom": 46, "magnetic_order": "none"}, "notes_on_the_results": {"notes": ["By Löwdin's projections, Bi's p orbital along the axis of Vzz holds 0.81 electrons, and the two across it 0.83 each on average. These counts move charge from anions to cations, so they compare only between sites with like neighbours, and to about 0.03 electron. In our tests an imbalance of under 0.2 electron followed the gradient poorly.", "Where the asymmetry is near 1, Vzz's sign and axis say little."]}, "run_times": {"this_property": ["r²SCAN+rVV10 single point with electric field gradients (14 atoms, 72 k-points, 800 eV cutoff): 30 s on 16 vCPUs (Intel Xeon).", "r²SCAN+rVV10 single point (14 atoms, 72 k-points): 18 s on 16 vCPUs (Intel Xeon).", "Together these used 13 vCPU-minutes."]}}